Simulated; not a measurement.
{"formula": "Hf6Fe5Rh", "space_group": "Immm", "property": "Bader charges", "method": {"name": "r²SCAN, with Bader's analysis of the density", "program": "our DFT code", "known_error": "In our tests on over 100 crystals, our DFT code's and VASP's mean charges of an element differed by 0.01 e in the median, and by about 0.3 e at most, in perchlorates, where our DFT code's match a calculation with all the electrons."}, "notes": ["Sites are numbered by element in the order of the structure's list, and are given only where an element's atoms differ by 0.05 e or more.", "A Bader charge is not an oxidation state: in a salt it's usually smaller, and in an alloy it also counts how the atoms share the space.", "Our own script averages the atoms' charges, and gives any maximum of the density on a bond between two like atoms of a non-metal or metalloid to those atoms.", "Electrons between the atoms, as in an electride, count as an atom's unless the density has a maximum there.", "The values leave out spin–orbit coupling.", "The remaining notes are on the crystal's structure and ground state.", "r²SCAN puts the magnetic metals Cr, Fe and Co too low in energy beside many of their compounds, so one that has been made can seem unstable, most of all where that element is among its competing phases.", "r²SCAN can give a metal moments that are too large, or that the real one lacks, and can choose the wrong order."], "values": {"mean_charges_e": {"Hf": 1.33, "Fe": -1.23, "Rh": -1.83}, "charges_of_unlike_sites_e": {"Fe1": -1.16, "Fe2": -1.31, "Fe3": -1.18}, "mean_basin_volumes_Å3": {"Hf": 13.9, "Fe": 17.0, "Rh": 21.4}}, "structure": {"cell": {"a": 4.486, "b": 6.289, "c": 13.45}, "sites": [["Hf", "4g", 0, 0.2434, 0], ["Hf", "8l", 0, 0.2534, 0.3308], ["Fe", "2b", 0, 0.5, 0.5], ["Fe", "4i", 0, 0, 0.1663], ["Fe", "4j", 0.5, 0, 0.3339], ["Rh", "2c", 0.5, 0.5, 0]], "relaxed_in": "r²SCAN", "starting_structure": "a calculated one from the Alexandria database"}, "ground_state": {"method": "r²SCAN", "program": "our DFT code", "energy_above_hull_meV_per_atom": 46, "magnetic_order": "antiferromagnetic"}, "run_times": {"this_property": ["Our DFT code, r²SCAN single point with Bader charges (24 atoms, 240 k-points, spin-polarised): 2.8 min on 16 vCPUs (Intel Xeon)."]}}